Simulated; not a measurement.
{"material": "amorphous SiO₂/largely crystalline HfO₂ with an oxide layer of 50% Nd and 50% U, at 3.6×10¹⁴ cations/cm²", "family": "thinner and thicker dipole layers between amorphous silica and largely crystalline hafnia", "design": {"dopant": "U", "codopant": "Nd", "share": 50, "cations": 4}, "added_cations_1e14_per_cm2": {"Nd": 1.81, "U": 1.81}, "method": "Learned potentials made this structure. NEP89 quenched the two films, and PET-MAD relaxed them, and then, with every mass set to 25 u, melted the middle of the stack at 5000 K, held it at 3200 K for 4.5 ps, cooled it to 1400 K in 9 ps and then to 100 K, and relaxed it. r²SCAN in our DFT code at 500 eV (PAW, Γ point, dipole correction) then relaxed it for up to 12 steps, towards 0.12 eV/Å. Atoms tagged 0 stayed where the potentials put them, and those tagged 2 moved as one body. The undoped stacks' and crystalline oxides' values were calculated beforehand in our DFT code, with the same PAW files. A threshold shift is the vacuum step of a blank, which is the same stack with a layer of HfO₂, less this stack's. The learned potential is poor for open 4f shells, so it melted La in place of Nd, and only the DFT relaxation tells the two apart. There Nd is trivalent, with its 4f electrons held in the core, so their levels are left out of the gap. The blank's layer has as many cations as this one. What HSE06 adds to the blank is taken from a blank with eight. No cell was tested for whether bonds still join the silica to the hafnia.", "check_against_measurements": "At this dose the method failed its check. With La, Al and Y, mean shifts from the blank were 0.165 V off, where predicting no shift gives 0.166, though the three came out in the measured order. From the stack with no layer, which wasn't the check's zero, they were 0.05 V off. The measured values were interpolated or scaled from other doses, and the other elements and quantities are unchecked at this one. No measured shift was compared for Nd. No measured shift was compared for U.", "limits": "There is no silicon channel, gate metal or fixed charge, and the layer was put at the interface by hand. The potentials have no explicit long-range electrostatics. PET-MAD's energies favour large dipoles more than r²SCAN's do, so it probably exaggerates differences between layers. The slab's free faces can set its gap. The melt's height is fixed by an assumed volume for each oxide, which the added thickness mostly repeats.", "note": "This is one small glass. Its step scatters from glass to glass by 0.6 to 1.2 V, depending on the layer, so only the mean of many is a prediction. A state's shares are as our DFT code divides it among the atoms, and another division would give other shares.", "caution": "Some of these results are doubtful; see the notes after them.", "zero_of_the_shifts": "The blank only adds HfO₂ to HfO₂, which should shift nothing, yet its vacuum step lies 0.21 ± 0.05 V from that of the stack with no layer, for an unknown cause. So the zero of these shifts is unsure by about that much, and those from the blank were mostly more negative than the measured ones.", "threshold_shift_of_all_cells_V": {"mean": -0.228, "standard_error": 0.063, "cells": 125, "mean_from_the_stack_with_no_layer": -0.016}, "r2SCAN": {"vacuum_step_hafnia_less_silica_eV": -0.455, "slab_gap_eV": 1.991, "highest_filled_state_shares": {"O": 0.82, "Si": 0.0, "Hf": 0.03, "U": 0.15, "Nd": 0.0}, "lowest_empty_state_shares": {"O": 0.1, "Si": 0.0, "Hf": 0.0, "U": 0.9, "Nd": 0.0}, "threshold_shift_V": -0.306, "largest_force_left_eV_per_angstrom": 0.212, "dopants": {"Nd": {"effective_coordination_number": 5.0, "oxygen_bond_angstrom": 2.359, "share_of_its_oxygens_on_Si": 0.11, "share_of_its_oxygens_on_Hf": 0.78}, "U": {"effective_coordination_number": 3.64, "oxygen_bond_angstrom": 1.962, "share_of_its_oxygens_on_Si": 0.0, "share_of_its_oxygens_on_Hf": 0.62}}, "Si_O_Si_bridges": 47, "oxygens_on_one_Si": 2, "O_O_bonds": 0}, "structure_from_the_learned_potentials": {"cell_angstrom": [10.5, 10.5, 28.0], "elements": "O Si O O O Si Si Si Si O O Si O O Si O O Si O O O Si O O O O O Si Si Si O O O O O Si O Si O Si O O O Si Si O O O Si Si O O Si O Si O O O O O O Si O O Si O O O O O O Si Hf O O Hf O Hf O Hf O O Hf O Hf O O O O O Hf Hf Hf O O Hf O O O Hf O Hf O Hf O O O O Hf Hf Hf Hf O Hf O O O Hf O O O O O Hf O Hf O O O O Hf O O O O Hf O O O O O Hf O O O O O U O O O O Nd O Nd U O", "tags": "0001011010000111101011011110001101000101110000011001111010000110010101112222112111222211111122212211222211112211122221122121221111122111212222111111111111111", "positions_angstrom": [[9.705, 2.914, 5.143], [5.353, 4.503, 6.554], [2.316, 9.972, 5.668], [6.14, 3.624, 10.437], [0.91, 6.389, 7.484], [9.295, 6.087, 11.593], [6.116, 0.153, 11.298], [0.956, 6.766, 5.884], [1.609, 7.144, 11.495], [6.154, 0.969, 7.749], [7.594, 1.298, 5.581], [10.492, 2.656, 8.293], [0.578, 3.699, 7.198], [7.726, 8.503, 10.23], [4.881, 2.654, 10.773], [1.567, 7.3, 9.875], [2.129, 10.243, 10.281], [9.18, 1.547, 5.92], [5.402, 10.117, 9.946], [6.654, 5.392, 6.174], [1.131, 3.685, 11.63], [2.405, 10.053, 11.94], [1.204, 1.643, 8.671], [1.684, 0.68, 12.813], [6.511, 9.393, 12.33], [5.399, 1.534, 11.852], [9.156, 4.504, 11.86], [7.882, 5.614, 7.18], [3.874, 9.891, 6.204], [2.011, 6.292, 8.669], [0.202, 6.615, 12.087], [6.426, 6.225, 9.852], [5.508, 2.968, 6.037], [2.638, 5.905, 11.811], [10.183, 0.298, 5.57], [0.75, 9.684, 6.133], [4.953, 0.424, 5.502], [7.757, 7.098, 9.445], [9.308, 1.839, 7.518], [2.426, 4.486, 11.033], [10.051, 0.09, 9.931], [3.689, 3.552, 11.351], [0.666, 5.363, 5.061], [6.073, 1.426, 6.184], [3.725, 6.947, 6.367], [9.153, 5.271, 6.335], [5.13, 4.514, 8.175], [2.208, 4.848, 9.444], [10.092, 3.327, 11.242], [10.303, 4.247, 5.876], [4.221, 5.457, 5.909], [9.912, 3.308, 9.645], [0.993, 0.091, 9.151], [9.133, 9.669, 12.19], [6.314, 4.7, 9.266], [3.804, 10.355, 7.768], [9.691, 1.889, 11.894], [2.442, 7.147, 5.431], [4.506, 8.368, 6.129], [0.769, 9.697, 7.766], [0.193, 8.203, 5.667], [7.911, 8.654, 11.855], [7.596, 0.722, 10.847], [7.91, 7.113, 7.83], [4.909, 0.551, 8.718], [1.877, 8.519, 12.219], [7.689, 4.542, 8.401], [4.357, 1.903, 9.437], [3.37, 6.848, 7.963], [3.973, 9.872, 12.42], [9.089, 6.36, 10.022], [9.161, 0.497, 11.203], [0.879, 6.523, 22.5], [0.87, 2.52, 20.932], [0.878, 5.046, 21.116], [4.377, 1.269, 22.513], [9.88, 1.193, 18.893], [2.462, 10.091, 16.847], [2.628, 5.372, 22.932], [0.913, 2.574, 18.674], [2.608, 8.951, 19.33], [5.722, 10.233, 15.294], [6.126, 3.932, 21.406], [6.128, 0.12, 22.939], [0.875, 1.265, 22.512], [7.874, 10.299, 21.118], [7.856, 0.839, 17.486], [2.532, 3.638, 19.342], [9.811, 6.435, 18.392], [6.106, 6.388, 19.177], [6.061, 4.963, 17.758], [4.126, 2.44, 18.805], [7.877, 6.521, 22.503], [4.373, 7.769, 20.925], [0.877, 10.301, 21.111], [9.431, 4.901, 17.082], [2.625, 2.562, 22.887], [7.872, 2.522, 20.927], [0.465, 3.534, 16.962], [1.014, 7.571, 18.856], [6.129, 7.812, 22.88], [7.876, 1.27, 22.511], [4.378, 10.297, 21.124], [2.627, 3.93, 21.411], [7.091, 4.694, 13.572], [2.609, 6.482, 18.682], [0.85, 8.851, 17.32], [2.918, 9.049, 15.161], [6.126, 9.184, 21.408], [9.626, 9.186, 21.397], [6.217, 9.994, 17.302], [4.252, 7.652, 18.798], [3.126, 1.165, 15.628], [4.377, 6.516, 22.508], [2.62, 7.814, 22.878], [9.619, 2.566, 22.889], [7.872, 7.772, 20.918], [9.652, 10.157, 17.59], [0.515, 0.603, 16.33], [9.628, 5.377, 22.93], [4.376, 5.045, 21.117], [9.584, 3.718, 19.231], [9.627, 7.817, 22.868], [4.553, 9.005, 14.182], [4.373, 2.518, 20.927], [2.625, 9.183, 21.403], [5.041, 7.066, 14.235], [5.316, 1.25, 17.69], [9.584, 8.91, 19.289], [2.056, 6.052, 15.629], [7.895, 7.527, 18.739], [9.628, 0.122, 22.928], [6.127, 5.37, 22.931], [4.298, 9.174, 17.418], [8.016, 8.872, 17.236], [8.061, 2.38, 18.802], [2.622, 0.12, 22.931], [6.233, 8.973, 19.173], [7.876, 5.049, 21.115], [0.879, 7.771, 20.914], [6.124, 2.563, 22.882], [9.625, 3.934, 21.412], [6.144, 3.468, 19.272], [2.493, 1.252, 18.314], [5.668, 4.766, 15.57], [9.221, 5.387, 15.198], [7.586, 6.182, 17.111], [3.763, 5.472, 15.504], [4.686, 6.496, 17.089], [4.351, 3.723, 17.298], [3.323, 3.682, 14.578], [7.607, 7.931, 14.869], [1.337, 2.048, 14.641], [8.176, 7.092, 12.354], [5.078, 2.204, 15.393], [7.324, 6.194, 14.542], [7.778, 3.664, 17.271]]}, "structure_after_r2SCAN": {"cell_angstrom": [10.5, 10.5, 28.0], "elements": "O Si O O O Si Si Si Si O O Si O O Si O O Si O O O Si O O O O O Si Si Si O O O O O Si O Si O Si O O O Si Si O O O Si Si O O Si O Si O O O O O O Si O O Si O O O O O O Si Hf O O Hf O Hf O Hf O O Hf O Hf O O O O O Hf Hf Hf O O Hf O O O Hf O Hf O Hf O O O O Hf Hf Hf Hf O Hf O O O Hf O O O O O Hf O Hf O O O O Hf O O O O Hf O O O O O Hf O O O O O U O O O O Nd O Nd U O", "tags": "0001011010000111101011011110001101000101110000011001111010000110010101112222112111222211111122212211222211112211122221122121221111122111212222111111111111111", "positions_angstrom": [[9.705, 2.914, 5.143], [5.353, 4.503, 6.554], [2.316, 9.972, 5.668], [6.165, 3.582, 10.395], [0.91, 6.389, 7.484], [9.233, 6.093, 11.676], [6.065, 0.159, 11.302], [0.956, 6.766, 5.884], [1.547, 7.109, 11.492], [6.154, 0.969, 7.749], [7.594, 1.298, 5.581], [10.492, 2.656, 8.293], [0.578, 3.699, 7.198], [7.734, 8.518, 10.186], [4.883, 2.66, 10.75], [1.513, 7.26, 9.872], [2.127, 10.167, 10.171], [9.18, 1.547, 5.92], [5.406, 10.113, 9.927], [6.654, 5.392, 6.174], [1.118, 3.62, 11.562], [2.363, 10.017, 11.819], [1.204, 1.643, 8.671], [1.558, 0.635, 12.595], [6.481, 9.38, 12.274], [5.366, 1.552, 11.864], [9.161, 4.498, 11.889], [7.882, 5.614, 7.18], [3.874, 9.891, 6.204], [2.011, 6.292, 8.669], [0.14, 6.651, 12.124], [6.404, 6.227, 9.836], [5.508, 2.968, 6.037], [2.544, 5.851, 11.811], [10.183, 0.298, 5.57], [0.75, 9.684, 6.133], [4.953, 0.424, 5.502], [7.749, 7.089, 9.448], [9.308, 1.839, 7.518], [2.4, 4.454, 10.996], [10.022, 0.134, 9.914], [3.706, 3.585, 11.3], [0.666, 5.363, 5.061], [6.073, 1.426, 6.184], [3.725, 6.947, 6.367], [9.153, 5.271, 6.335], [5.13, 4.514, 8.175], [2.207, 4.834, 9.409], [10.058, 3.335, 11.222], [10.303, 4.247, 5.876], [4.221, 5.457, 5.909], [9.876, 3.309, 9.626], [0.963, 0.093, 9.132], [9.106, 9.702, 12.17], [6.315, 4.697, 9.265], [3.804, 10.355, 7.768], [9.639, 1.913, 11.9], [2.442, 7.147, 5.431], [4.506, 8.368, 6.129], [0.769, 9.697, 7.766], [0.193, 8.203, 5.667], [7.893, 8.693, 11.802], [7.553, 0.742, 10.854], [7.91, 7.113, 7.83], [4.909, 0.551, 8.718], [1.884, 8.489, 12.162], [7.689, 4.542, 8.401], [4.344, 1.893, 9.433], [3.37, 6.848, 7.963], [3.942, 9.884, 12.249], [9.035, 6.334, 10.089], [9.126, 0.526, 11.188], [0.514, 6.351, 21.922], [0.506, 2.349, 20.354], [0.514, 4.874, 20.538], [4.012, 1.097, 21.934], [9.435, 1.026, 18.53], [2.192, 9.904, 16.544], [2.264, 5.201, 22.354], [0.527, 2.29, 18.055], [2.252, 8.826, 18.677], [5.428, 10.336, 14.845], [5.762, 3.761, 20.828], [5.764, -0.051, 22.361], [0.51, 1.094, 21.934], [7.51, 10.128, 20.54], [7.622, 0.736, 16.854], [2.116, 3.45, 18.742], [9.456, 6.277, 17.807], [5.72, 6.243, 18.621], [5.681, 4.803, 17.212], [3.76, 2.3, 18.286], [7.513, 6.35, 21.925], [4.009, 7.598, 20.347], [0.512, 10.129, 20.533], [9.056, 4.743, 16.529], [2.261, 2.391, 22.309], [7.507, 2.351, 20.349], [0.111, 3.422, 16.361], [0.647, 7.404, 18.263], [5.765, 7.64, 22.302], [7.512, 1.099, 21.933], [4.013, 10.126, 20.546], [2.262, 3.759, 20.833], [6.726, 4.883, 12.901], [2.263, 6.35, 18.09], [0.481, 8.72, 16.734], [2.717, 8.93, 14.813], [5.762, 9.012, 20.83], [9.261, 9.015, 20.819], [5.98, 9.9, 16.764], [3.938, 7.48, 18.227], [2.811, 1.047, 15.393], [4.013, 6.345, 21.929], [2.256, 7.643, 22.3], [9.255, 2.395, 22.31], [7.508, 7.6, 20.34], [9.334, 10.044, 17.163], [0.29, 0.722, 16.255], [9.263, 5.206, 22.352], [4.012, 4.874, 20.539], [9.202, 3.55, 18.6], [9.263, 7.646, 22.29], [4.393, 8.814, 13.933], [4.009, 2.347, 20.349], [2.261, 9.012, 20.825], [4.507, 6.75, 13.658], [5.142, 1.164, 17.298], [9.261, 8.72, 18.748], [1.628, 5.88, 14.993], [7.538, 7.389, 18.188], [9.264, -0.049, 22.35], [5.762, 5.199, 22.353], [4.095, 9.04, 16.913], [7.75, 8.747, 16.714], [7.653, 2.237, 18.23], [2.258, -0.051, 22.353], [5.95, 8.825, 18.628], [7.512, 4.878, 20.537], [0.514, 7.6, 20.336], [5.759, 2.392, 22.304], [9.26, 3.763, 20.833], [5.785, 3.374, 18.727], [2.234, 1.018, 17.991], [5.307, 4.561, 14.992], [8.741, 5.361, 14.675], [7.186, 6.06, 16.567], [3.345, 5.309, 14.96], [4.324, 6.34, 16.506], [3.983, 3.592, 16.753], [2.902, 3.477, 14.124], [6.431, 7.936, 14.695], [1.085, 1.992, 14.38], [8.137, 7.171, 12.388], [4.72, 2.068, 14.967], [6.776, 6.148, 14.179], [7.38, 3.532, 16.687]]}, "notes_on_the_results": {"known_limit": "Where our DFT code holds a lanthanide's 4f shell in the core, it uses pslibrary's PAW files with an added f projector. That projector was set by agreement with VASP, so a repeat in VASP isn't wholly independent. "}, "run_times": ["melt and quench of 2 cells with the learned potential PET-MAD, 64 runs (157 atoms): 1,991 to 5,179 s each on 4 vCPUs (AMD EPYC, Intel Xeon).", "r²SCAN relaxation in our DFT code, 126 runs (157 atoms): 367 to 2,082 s each on 16 vCPUs (AMD EPYC, Intel Xeon).", "HSE06 single point in our DFT code, 4 runs (157 atoms): 545 to 947 s each on 16 vCPUs (AMD EPYC)."]}